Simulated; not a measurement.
{"title": "V dissolved in PtAl₂", "series": ["Guests in PtAl₂, on the Al site", "Guests in PtAl₂, on the Pt site", "V in intermetallic compounds, on a host atom's site"], "method": "Plane-wave PAW DFT in our DFT code, in a neutral periodic cell of the ideal crystal, of fixed size, at 0 K, with no zero-point energy or spin–orbit coupling. The learned potential PET-OMat-S 1.0 proposed starting structures, and gives none of the values. r²SCAN relaxed them with quicker settings: a 2×2×2 k-mesh, a smearing of 0.2 eV, coarser grids, larger cores for a host's late metals, and plane waves that fade out around 390 eV. r²SCAN's energies are single points at those structures, on a 6×6×6 mesh (interpolated from a coarser one) with that cutoff at 570 eV and a search for lower electronic and magnetic states, and are extrapolated from a smearing of 0.1 eV to none. PBEsol, RPBE and optB86b-vdW gave single points on the coarse mesh, with spin only where r²SCAN has moments and with those structures stretched to each one's own lattice, and take r²SCAN's correction for the mesh.", "definitions": "A solution energy is that of putting one guest atom in the crystal, and is positive where that costs energy. The guest comes from body-centred cubic V. A removed host atom goes to a reservoir at either of two limits. Each is where the host meets that pure element (face-centred cubic Pt; face-centred cubic Al) or, if that comes first, where the other element's vacancies cost nothing. Each method has its own limits, which are named as in r²SCAN. These are outer bounds, which ignore antisites, the host's other compounds and any that the guest would form. A relaxation volume is by how much the defect would swell a free crystal, from the cell's pressure. The strain energy is roughly what that swelling would take off the solution energy, and hasn't been taken off. A route's highest saddle includes the making of any vacancy, and so is its activation energy in equilibrium, along its easiest direction. Routes and sites that aren't listed aren't compared, and may be lower.", "known_errors": "These solution energies haven't been checked against measurements. In compounds, activation energies were on average 51% off the measured ones, and 9 of 10 were too high. That misses our mark for the values. In tests, a final mesh 1.6 times as dense moved 9 solution energies by 0.03 eV on average (0.9% of their size, and 0.06 eV at most). Cells of twice the size moved 15 solution energies by 0.05 eV on average (1.4% of their size, and 0.19 eV at most). VASP in our DFT code's place moved 9 solution energies by 0.01 eV on average (0.3% of their size, and 0.03 eV at most).", "host": {"name": "PtAl₂", "structure": "fluorite", "space_group": "Fm-3m (225)", "r²SCAN lattice constants, Å": [5.906, 5.906, 5.906], "r²SCAN bulk modulus, GPa": 141, "supercell": "96 sites, at least 11.81 Å from their images", "formation energy, eV per atom": {"r²SCAN": -0.97, "PBEsol": -0.87, "RPBE": -0.88, "optB86b-vdW": -0.88}, "r²SCAN mean Bader charges, e": {"Pt": -4.03, "Al": 2.02}, "r²SCAN chemical potentials, in eV from the pure elements'": {"Pt-rich": {"Pt": 0.0, "Al": -1.45}, "Al-rich": {"Pt": -2.9, "Al": 0.0}}}, "sites": {"on the Pt site": {"solution energy, eV": {"against pure Pt": {"r²SCAN": 4.51, "PBEsol": 4.62, "RPBE": 4.32, "optB86b-vdW": 4.48}, "Pt-rich": {"r²SCAN": 4.51, "PBEsol": 4.62, "RPBE": 4.32, "optB86b-vdW": 4.48}, "Al-rich": {"r²SCAN": 1.61, "PBEsol": 2.02, "RPBE": 1.68, "optB86b-vdW": 1.83}}, "agreement": "r²SCAN, PBEsol, RPBE and optB86b-vdW put its value against pure Pt from 4.32 to 4.62 eV, a spread of 7% of r²SCAN's value.", "in r²SCAN": {"guest's nearest atoms' distances, Å": {"Al": [2.64, 2.64, 2.64, 2.64, 2.64, 2.64, 2.64, 2.64]}, "guest's Bader charge, e": -0.58, "guest's Bader volume, Å³": 20.6, "guest's moment, μB": 2.78, "relaxation volume, Å³": 6.1, "those distances in the perfect crystal, Å": {"Al": [2.56, 2.56, 2.56, 2.56, 2.56, 2.56, 2.56, 2.56]}, "guest's distance from the site, Å": 0.01, "largest move of a host atom, Å": 0.1, "strain energy of the fixed cell, eV": 0.01, "atoms around the guest (x y z from it, Å)": "Al 1.53 -1.53 -1.52; Al -1.54 -1.53 -1.51; Al 1.52 1.54 -1.51; Al 1.52 -1.52 1.54; Al -1.53 1.53 -1.51; Al 1.52 1.53 1.53; Al -1.53 -1.52 1.53; Al -1.53 1.52 1.53"}}, "on the Al site": {"solution energy, eV": {"against pure Al": {"r²SCAN": 1.33, "PBEsol": 1.67, "RPBE": 1.44, "optB86b-vdW": 1.63}, "Pt-rich": {"r²SCAN": -0.12, "PBEsol": 0.38, "RPBE": 0.12, "optB86b-vdW": 0.3}, "Al-rich": {"r²SCAN": 1.33, "PBEsol": 1.67, "RPBE": 1.44, "optB86b-vdW": 1.63}}, "agreement": "r²SCAN, PBEsol, RPBE and optB86b-vdW put its value against pure Al from 1.33 to 1.67 eV, a spread of 26% of r²SCAN's value.", "in r²SCAN": {"guest's nearest atoms' distances, Å": {"Pt": [2.56, 2.56, 2.56, 2.57], "Al": [2.96, 2.96, 2.96, 2.96, 2.96, 2.96]}, "guest's Bader charge, e": 1.17, "guest's Bader volume, Å³": 11.6, "guest's moment, μB": 2.04, "relaxation volume, Å³": 0.9, "those distances in the perfect crystal, Å": {"Pt": [2.56, 2.56, 2.56, 2.56], "Al": [2.95, 2.95, 2.95, 2.95, 2.95, 2.95]}, "guest's distance from the site, Å": 0.0, "largest move of a host atom, Å": 0.01, "strain energy of the fixed cell, eV": 0.0, "atoms around the guest (x y z from it, Å)": "Pt 1.48 -1.48 -1.48; Pt -1.48 -1.48 1.48; Pt -1.48 1.48 -1.48; Pt 1.48 1.48 1.48; Al 0.00 0.00 -2.96; Al 0.00 -2.96 0.00; Al -2.96 0.00 0.00; Al 2.96 0.00 0.00; Al 0.00 2.96 0.00; Al 0.00 0.00 2.96"}}}, "compared": {"Pt-rich": {"lowest of these sites": {"r²SCAN": "Al site", "PBEsol": "Al site", "RPBE": "Al site", "optB86b-vdW": "Al site"}, "each route's highest saddle over the guest on its lowest site, eV": {"by Al vacancies": {"r²SCAN": 2.1, "PBEsol": 2.18, "RPBE": 1.73, "optB86b-vdW": 1.95}}}, "Al-rich": {"lowest of these sites": {"r²SCAN": "Al site", "PBEsol": "Al site", "RPBE": "Al site", "optB86b-vdW": "Al site"}, "each route's highest saddle over the guest on its lowest site, eV": {"by Al vacancies": {"r²SCAN": 3.55, "PBEsol": 3.48, "RPBE": 3.05, "optB86b-vdW": 3.28}}}}, "run_times": ["r²SCAN relaxation of the perfect supercell, in our DFT code (96 atoms): 54 s on 16 vCPUs (Intel Xeon).", "r²SCAN single points at the full cutoff, on the fine mesh with a search for lower electronic states, and on the coarse mesh, in our DFT code, 3 runs (96 atoms): 26 to 28 s each on one H100.", "single points in PBEsol, RPBE, optB86b-vdW, in our DFT code, 3 runs (96 atoms): 12 to 23 s each on one H100.", "relaxations of a reference crystal or molecule in each functional, in our DFT code, 8 runs (1 to 3 atoms): 5 to 28 s each on 8 vCPUs (AMD EPYC, AMD EPYC 9755).", "a search for single sites' forms with the learned potential PET-OMat-S 1.0, which only proposes structures, 2 runs (96 atoms): 34 to 41 s each on 4 vCPUs (AMD EPYC).", "r²SCAN relaxations of one site, in our DFT code, 2 runs (96 atoms): 130 to 323 s each on 8 vCPUs (AMD EPYC 9755, Intel Xeon Platinum 8488C)."]}